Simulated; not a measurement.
{"material": "amorphous SiO₂/largely crystalline HfO₂ with an oxide layer of 50% Mg and 50% W", "family": "dipole layers between amorphous silica and largely crystalline hafnia", "design": {"dopant": "Mg", "codopant": "W", "share": 50}, "added_cations_1e14_per_cm2": {"Mg": 3.63, "W": 3.63}, "method": "Learned potentials made this structure. NEP89 quenched the two films, and PET-MAD relaxed them, and then, with every mass set to 25 u, melted the middle of the stack at 5000 K, held it at 3200 K for 4.5 ps, cooled it to 1400 K in 9 ps and then to 100 K, and relaxed it. r²SCAN at 500 eV (PAW, Γ point, dipole correction) then relaxed it for up to 12 steps, towards 0.12 eV/Å. Atoms tagged 0 stayed where the potentials put them, and those tagged 2 moved as one body. The undoped stacks' and crystalline oxides' values were calculated beforehand in the DFT code, with the same PAW files. A threshold shift is the vacuum step of a blank, which is the same stack with a layer of HfO₂, less this stack's.", "check_against_measurements": "This method missed its check: for six elements, differences between mean shifts were 0.32 V off, where 0.25 was allowed and predicting no change gives 0.44. That supports a large change's direction, and not its size. The other quantities are unchecked. No measured shift was compared for W.", "limits": "There is no silicon channel, gate metal or fixed charge, and the layer was put at the interface by hand. The potentials have no explicit long-range electrostatics. PET-MAD's energies favour large dipoles more than r²SCAN's do, so it probably exaggerates differences between layers. The slab's free faces can set its gap. The melt's height is fixed by an assumed volume for each oxide, which the added thickness mostly repeats.", "note": "This is one small glass. Its step scatters from glass to glass by 0.6 to 1.2 V, depending on the layer, so only the mean of many is a prediction. A state's shares are as the DFT code divides it among the atoms, and another division would give other shares.", "zero_of_the_shifts": "The blank only adds HfO₂ to HfO₂, which should shift nothing, yet its vacuum step lies 0.26 ± 0.05 V from that of the stack with no layer, for an unknown cause. So the zero of these shifts is unsure by about that much, and those from the blank were mostly more negative than the measured ones. This layer's mean shift is negative from the blank and positive from the stack with no layer, so the calculation doesn't show which way it moves a threshold.", "threshold_shift_of_all_cells_V": {"mean": -0.218, "standard_error": 0.084, "cells": 128, "mean_from_the_stack_with_no_layer": 0.047}, "r2SCAN": {"vacuum_step_hafnia_less_silica_eV": 0.228, "slab_gap_eV": 2.569, "highest_filled_state_shares": {"O": 0.95, "Si": 0.0, "Hf": 0.05, "Mg": 0.0, "W": 0.0}, "lowest_empty_state_shares": {"O": 0.38, "Si": 0.01, "Hf": 0.04, "Mg": 0.0, "W": 0.57}, "threshold_shift_V": -1.024, "largest_force_left_eV_per_angstrom": 0.079, "dopants": {"Mg": {"effective_coordination_number": 4.04, "oxygen_bond_angstrom": 2.006, "share_of_its_oxygens_on_Si": 0.38, "share_of_its_oxygens_on_Hf": 0.46}, "W": {"effective_coordination_number": 4.76, "oxygen_bond_angstrom": 1.853, "share_of_its_oxygens_on_Si": 0.1, "share_of_its_oxygens_on_Hf": 0.76}}, "Si_O_Si_bridges": 44, "oxygens_on_one_Si": 8, "O_O_bonds": 0}, "structure_from_the_learned_potentials": {"cell_angstrom": [10.5, 10.5, 29.0], "elements": "O Si O O Si O O O Si O O O Si Si O O Si O O Si Si Si O O O O O O O Si Si O O Si O Si Si O Si O O O O O O O Si O O Si O Si O Si O Si O O O Si O O O Si O O Si Si O O O O O O Hf O O Hf O Hf O Hf O O Hf O O O O O O Hf O O Hf Hf O O Hf O Hf O O O O O O Hf Hf Hf O Hf O Hf Hf O Hf O O O O Hf O O O Hf Hf O O Hf O O O Hf O O Hf O O O Hf O O O Mg O W O Mg O O O O Mg O O Mg O W O O O O W O W O O", "tags": "111010011110011110000000011011011100110100001000111110100110100100001011222122221211212122112121111122112111112221121122112212211222121112221221111111111111111111111111", "positions_angstrom": [[10.333, 8.556, 12.329], [9.402, 9.819, 11.846], [5.972, 6.183, 8.936], [5.727, 4.44, 7.181], [6.372, 9.949, 12.737], [9.86, 3.636, 5.781], [4.069, 10.345, 7.52], [7.373, 7.838, 10.286], [2.094, 1.084, 10.771], [6.919, 3.902, 9.557], [5.526, 8.593, 12.217], [3.89, 1.062, 5.177], [5.192, 7.603, 5.965], [5.874, 1.917, 11.038], [0.888, 4.858, 9.944], [3.183, 5.874, 9.076], [1.568, 6.133, 9.206], [2.062, 2.992, 5.53], [9.553, 6.292, 5.939], [6.739, 4.906, 8.338], [4.602, 10.347, 5.974], [10.162, 10.208, 6.407], [0.714, 2.523, 7.717], [4.682, 3.587, 5.093], [3.867, 2.398, 7.436], [9.994, 0.61, 12.504], [3.317, 4.812, 12.298], [0.279, 1.008, 5.61], [8.946, 2.34, 8.984], [8.432, 8.627, 9.26], [3.622, 2.554, 5.816], [1.41, 7.413, 10.267], [5.337, 3.306, 11.68], [5.974, 7.504, 11.026], [6.201, 0.14, 6.142], [4.479, 6.776, 8.809], [0.931, 7.463, 11.893], [0.644, 1.462, 10.12], [4.22, 1.172, 8.462], [5.733, 6.015, 11.597], [7.399, 4.626, 5.205], [4.439, 8.884, 5.267], [8.222, 4.952, 7.652], [5.248, 6.187, 5.171], [5.435, 1.552, 9.486], [1.017, 6.368, 7.647], [5.783, 4.693, 5.588], [9.318, 7.638, 8.275], [0.152, 6.07, 12.135], [0.068, 4.65, 11.364], [3.024, 0.822, 9.482], [4.918, 4.758, 12.297], [2.138, 10.24, 11.683], [8.778, 4.847, 6.106], [5.534, 0.625, 11.985], [7.301, 9.563, 6.645], [8.658, 9.953, 5.866], [2.699, 2.208, 11.731], [2.302, 7.769, 12.707], [10.303, 7.266, 7.031], [7.496, 1.998, 11.11], [10.142, 0.188, 7.961], [4.367, 7.405, 7.336], [8.195, 3.11, 10.174], [7.586, 9.566, 8.247], [0.325, 8.695, 6.377], [10.347, 1.604, 8.728], [0.586, 2.57, 6.102], [9.077, 4.202, 10.946], [6.732, 8.081, 6.242], [9.315, 9.565, 10.22], [4.617, 7.867, 10.061], [8.761, 9.382, 21.892], [5.261, 6.66, 22.092], [1.762, 8.134, 23.478], [7.024, 4.894, 20.354], [3.503, 1.738, 23.901], [0.008, 0.297, 22.371], [5.254, 4.13, 21.895], [0.008, 5.546, 22.378], [0.386, 7.906, 20.401], [5.263, 8.133, 23.482], [3.353, 5.316, 20.251], [0.565, 3.614, 12.478], [7.009, 0.296, 22.379], [1.344, 10.324, 17.737], [7.007, 1.735, 23.906], [6.949, 0.558, 20.014], [0.011, 9.429, 23.845], [1.759, 6.659, 22.09], [9.195, 9.28, 18.505], [8.844, 0.712, 19.358], [1.758, 1.41, 22.086], [6.997, 8.044, 20.454], [8.755, 2.882, 23.482], [1.723, 9.477, 19.706], [8.717, 9.547, 15.821], [10.026, 4.457, 15.743], [7.982, 6.239, 17.063], [2.054, 4.697, 14.985], [1.756, 2.881, 23.479], [7.014, 9.429, 23.855], [5.199, 2.747, 18.951], [8.679, 6.429, 18.975], [3.511, 6.989, 23.901], [5.422, 6.301, 18.853], [3.451, 0.252, 20.103], [5.008, 0.781, 18.9], [2.29, 3.373, 13.277], [5.141, 4.53, 19.723], [0.008, 1.734, 23.902], [3.509, 5.546, 22.376], [8.76, 6.66, 22.091], [0.144, 8.787, 16.771], [1.683, 6.452, 19.625], [8.758, 1.412, 22.089], [8.867, 4.461, 19.705], [8.45, 1.06, 17.422], [3.513, 9.432, 23.853], [0.012, 6.987, 23.906], [3.499, 1.308, 17.336], [8.9, 8.056, 20.081], [5.266, 9.38, 21.896], [5.259, 1.408, 22.092], [9.53, 2.616, 19.055], [8.762, 8.133, 23.479], [7.008, 5.545, 22.38], [0.099, 5.289, 20.277], [2.251, 1.637, 14.498], [3.508, 0.296, 22.376], [6.999, 4.178, 23.856], [1.765, 9.381, 21.892], [8.257, 4.292, 17.719], [5.255, 2.884, 23.481], [0.93, 9.907, 15.243], [0.073, 0.18, 20.284], [5.14, 7.94, 19.867], [8.75, 4.132, 21.898], [7.013, 6.986, 23.907], [1.756, 4.13, 21.896], [9.422, 2.786, 16.854], [0.001, 4.178, 23.852], [3.504, 4.181, 23.853], [6.107, 0.33, 16.845], [5.056, 8.934, 16.43], [6.405, 7.38, 16.506], [5.473, 5.932, 15.418], [7.208, 5.275, 15.476], [2.726, 8.248, 14.61], [4.981, 9.24, 18.408], [3.377, 9.835, 15.689], [0.732, 2.014, 16.567], [9.732, 6.923, 16.491], [3.384, 8.797, 11.425], [4.46, 7.427, 14.962], [1.433, 5.312, 17.74], [1.101, 0.231, 13.426], [8.24, 1.956, 15.213], [0.919, 5.568, 16.062], [5.257, 4.861, 13.876], [4.605, 5.071, 16.611], [3.08, 7.939, 20.101], [1.372, 7.288, 15.562], [2.196, 0.748, 16.263], [1.373, 7.94, 18.182], [7.558, 0.385, 15.771], [7.858, 9.61, 12.316], [6.408, 10.24, 14.331]]}, "structure_after_r2SCAN": {"cell_angstrom": [10.5, 10.5, 29.0], "elements": "O Si O O Si O O O Si O O O Si Si O O Si O O Si Si Si O O O O O O O Si Si O O Si O Si Si O Si O O O O O O O Si O O Si O Si O Si O Si O O O Si O O O Si O O Si Si O O O O O O Hf O O Hf O Hf O Hf O O Hf O O O O O O Hf O O Hf Hf O O Hf O Hf O O O O O O Hf Hf Hf O Hf O Hf Hf O Hf O O O O Hf O O O Hf Hf O O Hf O O O Hf O O Hf O O O Hf O O O Mg O W O Mg O O O O Mg O O Mg O W O O O O W O W O O", "tags": "111010011110011110000000011011011100110100001000111110100110100100001011222122221211212122112121111122112111112221121122112212211222121112221221111111111111111111111111", "positions_angstrom": [[10.317, 8.505, 12.298], [9.408, 9.789, 11.832], [5.973, 6.185, 8.923], [5.727, 4.44, 7.181], [6.362, 9.906, 12.693], [9.86, 3.636, 5.781], [4.069, 10.345, 7.52], [7.374, 7.811, 10.267], [2.093, 1.047, 10.733], [6.94, 3.912, 9.555], [5.526, 8.554, 12.178], [3.89, 1.062, 5.177], [5.192, 7.603, 5.965], [5.879, 1.879, 10.995], [0.896, 4.822, 9.921], [3.184, 5.872, 9.065], [1.563, 6.109, 9.199], [2.062, 2.992, 5.53], [9.553, 6.292, 5.939], [6.739, 4.906, 8.338], [4.602, 10.347, 5.974], [10.162, 10.208, 6.407], [0.714, 2.523, 7.717], [4.682, 3.587, 5.093], [3.867, 2.398, 7.436], [10.016, 0.581, 12.46], [3.261, 4.771, 12.137], [0.279, 1.008, 5.61], [8.943, 2.335, 8.973], [8.428, 8.617, 9.258], [3.622, 2.554, 5.816], [1.354, 7.395, 10.219], [5.299, 3.274, 11.543], [5.973, 7.467, 11.001], [6.201, 0.14, 6.142], [4.479, 6.776, 8.809], [0.923, 7.425, 11.851], [0.646, 1.466, 10.109], [4.22, 1.172, 8.462], [5.707, 5.981, 11.562], [7.399, 4.626, 5.205], [4.439, 8.884, 5.267], [8.222, 4.952, 7.652], [5.248, 6.187, 5.171], [5.466, 1.509, 9.438], [1.017, 6.368, 7.647], [5.783, 4.693, 5.588], [9.318, 7.638, 8.275], [0.17, 6.023, 12.122], [0.108, 4.599, 11.359], [3.012, 0.796, 9.439], [4.854, 4.702, 12.188], [2.113, 10.192, 11.616], [8.778, 4.847, 6.106], [5.538, 0.582, 11.927], [7.301, 9.563, 6.645], [8.658, 9.953, 5.866], [2.765, 2.146, 11.659], [2.312, 7.722, 12.627], [10.303, 7.266, 7.031], [7.495, 1.985, 11.092], [10.142, 0.188, 7.961], [4.367, 7.405, 7.336], [8.205, 3.104, 10.176], [7.586, 9.566, 8.247], [0.325, 8.695, 6.377], [10.347, 1.604, 8.728], [0.586, 2.57, 6.102], [9.102, 4.174, 10.952], [6.732, 8.081, 6.242], [9.318, 9.55, 10.206], [4.622, 7.869, 10.038], [8.788, 8.95, 21.71], [5.288, 6.227, 21.909], [1.789, 7.701, 23.294], [7.049, 4.522, 20.173], [3.53, 1.305, 23.718], [0.035, -0.136, 22.188], [5.281, 3.697, 21.712], [0.035, 5.113, 22.195], [0.407, 7.505, 20.232], [5.29, 7.7, 23.299], [3.373, 4.918, 20.057], [0.627, 3.537, 12.434], [7.036, -0.137, 22.196], [1.389, 10.036, 17.594], [7.034, 1.302, 23.724], [6.995, 0.173, 19.849], [0.038, 8.996, 23.662], [1.786, 6.226, 21.907], [9.216, 8.941, 18.298], [8.891, 0.387, 19.209], [1.785, 0.977, 21.902], [7.034, 7.654, 20.266], [8.782, 2.449, 23.299], [1.771, 9.102, 19.537], [8.701, 9.267, 15.585], [10.037, 4.188, 15.556], [7.978, 5.929, 16.929], [2.083, 4.59, 14.845], [1.782, 2.449, 23.296], [7.041, 8.996, 23.672], [5.326, 2.387, 18.767], [8.736, 6.083, 18.802], [3.538, 6.557, 23.718], [5.473, 5.933, 18.682], [3.482, -0.134, 19.951], [5.068, 0.428, 18.794], [2.357, 3.278, 13.226], [5.173, 4.157, 19.545], [0.035, 1.302, 23.72], [3.536, 5.114, 22.193], [8.787, 6.227, 21.908], [0.151, 8.536, 16.619], [1.705, 6.076, 19.454], [8.785, 0.98, 21.906], [8.894, 4.117, 19.542], [8.557, 0.73, 17.262], [3.54, 8.999, 23.67], [0.039, 6.554, 23.723], [3.524, 1.044, 17.27], [8.938, 7.727, 19.888], [5.293, 8.947, 21.713], [5.286, 0.976, 21.91], [9.535, 2.28, 18.909], [8.789, 7.7, 23.296], [7.035, 5.112, 22.197], [0.142, 4.889, 20.097], [2.31, 1.504, 14.41], [3.535, -0.137, 22.192], [7.026, 3.745, 23.673], [1.792, 8.948, 21.709], [8.289, 3.973, 17.545], [5.282, 2.451, 23.298], [0.95, 9.725, 15.126], [0.086, -0.231, 20.1], [5.172, 7.574, 19.698], [8.777, 3.699, 21.715], [7.04, 6.553, 23.724], [1.783, 3.698, 21.713], [9.444, 2.504, 16.685], [0.028, 3.745, 23.669], [3.531, 3.748, 23.67], [6.173, 0.029, 16.799], [5.091, 8.699, 16.284], [6.418, 7.105, 16.368], [5.427, 5.686, 15.338], [7.132, 4.962, 15.367], [2.732, 8.062, 14.541], [4.988, 8.896, 18.254], [3.421, 9.642, 15.548], [0.776, 1.782, 16.47], [9.705, 6.644, 16.307], [3.409, 8.795, 11.42], [4.451, 7.194, 14.844], [1.401, 5.016, 17.56], [1.112, 0.145, 13.386], [8.251, 1.714, 15.085], [0.864, 5.367, 15.912], [5.16, 4.648, 13.767], [4.523, 4.813, 16.493], [3.104, 7.546, 19.913], [1.331, 7.102, 15.416], [2.235, 0.532, 16.171], [1.37, 7.636, 18.018], [7.587, 0.138, 15.674], [7.858, 9.6, 12.292], [6.316, 10.109, 14.283]]}, "run_times": ["melt and quench of 2 cells with the learned potential PET-MAD, 64 runs (168 atoms): 2,163 to 6,279 s each on 4 vCPUs (AMD EPYC, Intel Xeon).", "r²SCAN relaxation, 128 runs (168 atoms): 108 to 1,215 s each on 16 vCPUs (AMD EPYC, Intel Xeon).", "HSE06 single point, 4 runs (168 atoms): 489 to 774 s each on 16 vCPUs (AMD EPYC)."]}